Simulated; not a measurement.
{"formula": "Au3InSn2", "space_group": "I4/mmm", "property": "relaxed structure and formation energy", "method": {"name": "r²SCAN", "program": "dft", "known_error": "On alloys and other crystals with few anions or none in our tests, it missed measured formation enthalpies by 0.05 eV per atom and volumes by 1.5% on average. Its competing phases and elements may have used any of our builds. Put on one zero, their energies agreed within 0.13 meV per atom in nine of ten, but about one magnetic run in fifty ended in another state."}, "notes": ["A learned potential took the relaxation's first steps, and DFT finished it. No distortion of lower symmetry was looked for, except any that an order of spins or orbitals brings, so the crystal may be unstable against one.", "The values with spin–orbit coupling rest on a further run, with no atom moved. All the others leave it out.", "The hull is built from a list of measured and predicted phases of these elements, in the same method. Most of those were relaxed by a learned potential and then loosely by DFT, which in a few left the potential's cell as it was.", "In our tests the cohesive energies of 22 transition metals missed by 0.4 eV per atom on average, and a compound carries its elements' errors in proportion.", "The states at the Fermi level are averaged over about 0.1 eV.", "A label such as Au1 counts that element's sites, in the structure's order.", "The formation energy is relative to fcc Au, tetragonal In and grey Sn.", "r²SCAN puts grey tin, the reference for Sn, about 0.1 eV per atom too far below white tin, the metal (against the real difference in Mehl et al., arXiv:2010.07168). So a metal's formation energy can be about 0.1 eV too high for each Sn atom, as our fit to measured intermetallics also finds, with a wide scatter. That changes its energy above the hull only where elemental Sn is a competing phase."], "caution": "Some of these results are doubtful; see the notes after them.", "values": {"formation_energy_eV_per_atom": -0.129, "energy_above_hull_meV_per_atom": 57, "cohesive_energy_eV_per_atom": 3.33, "band_gap_eV": 0.0, "states_at_fermi_level_per_eV_per_atom": 0.42, "unenhanced_sommerfeld_coefficient_mJ_per_K2_per_mol_of_atoms": 0.98, "density_g_per_cm3": 11.34, "volume_Å3_per_atom": 23.02, "magnetic_order": "none", "formation_energy_with_spin_orbit_eV_per_atom": -0.125, "band_gap_with_spin_orbit_eV": 0.0, "states_at_fermi_level_with_spin_orbit_per_eV_per_atom": 0.41, "dimensions_of_bonding": 3, "is_polar": false, "nearest_neighbours_Å": {"Au–Sn": 2.8, "Au–In": 2.84}, "neighbours": {"Au1": "2 Sn at 2.80 Å and 4 In at 2.85 Å", "Au2": "5 Sn (1 at 2.84 and 4 at 2.85 Å) and 1 In at 2.84 Å", "In": "6 Au (2 at 2.84 and 4 at 2.85 Å) [octahedron]", "Sn": "6 Au (1 at 2.80, 1 at 2.84 and 4 at 2.85 Å) [octahedron]"}, "shortest_distances_of_other_pairs_Å": {"Au–Au": 4.0, "In–Sn": 4.0}, "lowest_mixture_of_other_formulas": [{"formula": "Au2InSn", "space_group": "P2_1/m", "share_of_atoms": 0.667, "formation_energy_eV_per_atom": -0.214, "structure_is_from": "Alexandria"}, {"formula": "AuSn", "space_group": "P6_3/mmc", "share_of_atoms": 0.333, "formation_energy_eV_per_atom": -0.13, "structure_is_from": "the Materials Project"}], "energy_above_that_mixture_meV_per_atom": 57}, "structure": {"cell": {"a": 4.034, "c": 16.976}, "sites": [["Au", "2a", 0, 0, 0], ["Au", "4e", 0, 0, 0.3325], ["In", "2b", 0, 0, 0.5], ["Sn", "4e", 0, 0, 0.165]], "relaxed_in": "r²SCAN", "before_relaxation": {"source": "a calculated one from the Alexandria database", "space_group": "I4/mmm", "cell": {"a": 4.073, "c": 17.202}, "sites": [["Au", "2a", 0, 0, 0], ["Au", "4e", 0, 0, 0.3323], ["In", "2b", 0, 0, 0.5], ["Sn", "4e", 0, 0, 0.1646]]}}, "notes_on_the_results": {"notes": ["In a separate calculation of its elastic constants at 0 K, a strain lowered the structure's energy, so it came out mechanically unstable. These values are for it undistorted.", "Another structure of this formula, one from Alexandria in space group C2/c, lies 2 meV per atom below the crystal, which counts as a tie, and has nearly the same volume.", "No lower state came from starting with parallel or opposed spins."]}, "run_times": {"relaxation_and_ground_state": ["The learned potential PET-MAD, first guess at the structure, which DFT may not use (6 atoms): 22 s on 4 vCPUs (Intel Xeon).", "r²SCAN single point, 12 runs: from 7 s (6 atoms, 243 k-points, light settings) to 21 s (12 atoms, 128 k-points, spin-polarised, light settings) on 4 vCPUs (AMD EPYC), summing to 2.3 min.", "r²SCAN single point (12 atoms, 144 k-points, spin-polarised, light settings): 14 s on 16 vCPUs (AMD EPYC).", "r²SCAN relaxation (6 atoms, 243 k-points, 4 steps): 11 s on 4 vCPUs (AMD EPYC).", "r²SCAN relaxation (6 atoms, 576 k-points, 4 steps): 9 s on 16 vCPUs (AMD EPYC).", "r²SCAN single point with band energies (6 atoms, 400 k-points, bands at 157 k-points): 18 s on 4 vCPUs (AMD EPYC).", "r²SCAN single point with density of states (6 atoms, 147 k-points, 1,176-point k-mesh for the density of states): 15 s on 4 vCPUs (AMD EPYC).", "r²SCAN+SOC single point with density of states (6 atoms, 147 k-points, 1,176-point k-mesh for the density of states): 17 s on 16 vCPUs (AMD EPYC).", "Together these used 24 vCPU-minutes."]}}